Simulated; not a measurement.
{"formula": "MnS", "space_group": "Fm-3m", "property": "the elastic constants, and the bulk, shear and Young's moduli", "method": {"name": "small strains, starting from the crystal as relaxed in optB88-vdW", "program": "VASP 6.6.1", "run_in": "optB88-vdW", "as_run": ["VASP strained the relaxed crystal, in optB88-vdW."], "in_general": "The cell is strained slightly along each independent direction, its atoms are relaxed, and the elastic constants are read from the stresses, in the ground state's own method and magnetic order. The moduli are Hill's means for a dense polycrystal at 0 K. They say how a perfect crystal gives at first, and nothing of when it yields or breaks. Our DFT code, VASP or ABINIT gives the forces and stresses, and our own scripts fit the constants to them. Outside our DFT code they also relax the atoms, and they correct VASP's stress for its cutoff."}, "notes": ["VASP strained the relaxed crystal, in optB88-vdW."], "values": {"bulk_modulus_in_GPa": 79, "shear_modulus_in_GPa": 43, "Young's_modulus_in_GPa": 109}, "structure": {"cell": {"a": 5.134}, "sites": [["Mn", "4a", 0, 0, 0], ["S", "4b", 0.5, 0.5, 0.5]], "relaxed_in": "optB88-vdW", "starting_structure": "a measured one from the Crystallography Open Database"}, "notes_on_the_results": {"notes": ["Elastic constants in GPa (atoms relaxed under strains of about 1%, averaged over magnetic domains): C₁₁ = 144, C₁₂ = 47.1, C₄₄ = 39.8.", "A polycrystal, by Hill's mean: bulk modulus 79.4 GPa, shear modulus 43.0 GPa, Young's modulus 109 GPa, Poisson's ratio 0.27."]}, "run_times": {"this_calculation": ["The learned potential PET-OMat, finite-difference Hessian to precondition DFT's relaxation, 5 runs (4 atoms): 1 s each on 4 vCPUs (Intel Xeon), summing to 5 s.", "VASP, optB88-vdW relaxation in a fixed cell for the elastic constants, 5 runs (4 atoms, 864 k-points, spin-polarised, 1 step): 60 s to 2.8 min each on 16 vCPUs (AMD EPYC), summing to 9.7 min.", "Together these used 2.6 vCPU-hours."]}}